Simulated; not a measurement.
{"series": "Responses to fields and strains: Fluorite oxides with 1 Be on cation sites and 1 anion vacancy, in a cell of 32 formula units, as a (001) film at +2% strain", "what_changes": "the host", "about": "These values are gathered from the members' own records, and the series may have further members that aren't given here. A pair of members is compared in the methods that have both. The methods disagree on it if two put it in opposite orders, each by more than any stated margin, and it's otherwise too close to tell if one is within that margin. Signs are counted likewise. A percentage is null where the mean size is within the margin. Agreement between methods doesn't show that they're right.", "quantities": [{"quantity": "the polar phase's static permittivity normal to the film", "methods_and_checks": ["DFT, for one domain at 0 K, from structures that the learned potential PET-MAD proposed. Each functional has its own relaxations. Against measurements, the static permittivity of stress-free cells in r²SCAN+rVV10 had errors of −31 to +145% (8 values) in HfO2 and its alloys and −11 to +27% (6 values) in ZrO2 and its alloys."], "members": [{"member": "Hf0.5Zr0.5O2", "r²SCAN+rVV10": 25.9, "r²SCAN": 27.3, "PBEsol": 26.9, "LDA": 24.8}, {"member": "HfO2", "r²SCAN+rVV10": 23.7, "r²SCAN": 25.4, "PBEsol": 25.3, "LDA": 23.1}, {"member": "ZrO2", "r²SCAN+rVV10": 34.5, "r²SCAN": 32.8, "PBEsol": 32.1, "LDA": 29.8}], "agreement": {"margin": 0.3, "all methods": {"on_each_member's_sign": {"agree": 3, "disagree": 0}, "on_each_pair's_order": {"agree": 3, "disagree": 0}}, "r²SCAN against r²SCAN+rVV10": {"on_each_member's_sign": {"agree": 3, "disagree": 0}, "on_each_pair's_order": {"agree": 3, "disagree": 0}, "mean_difference": 0.467, "mean_absolute_difference_as_percent_of_the_mean_size": 5.7, "mean_absolute_difference_in_changes_between_members_as_percent_of_their_mean_size": 31.5}, "PBEsol against r²SCAN+rVV10": {"on_each_member's_sign": {"agree": 3, "disagree": 0}, "on_each_pair's_order": {"agree": 3, "disagree": 0}, "mean_difference": 0.0667, "mean_absolute_difference_as_percent_of_the_mean_size": 5.9, "mean_absolute_difference_in_changes_between_members_as_percent_of_their_mean_size": 37.0}, "LDA against r²SCAN+rVV10": {"on_each_member's_sign": {"agree": 3, "disagree": 0}, "on_each_pair's_order": {"agree": 3, "disagree": 0}, "mean_difference": -2.13, "mean_absolute_difference_as_percent_of_the_mean_size": 7.6, "mean_absolute_difference_in_changes_between_members_as_percent_of_their_mean_size": 38.0}}}, {"quantity": "the polar phase's e33, in C/m²", "methods_and_checks": ["DFT, for one domain at 0 K, from structures that the learned potential PET-MAD proposed. Each functional has its own relaxations. Signs are for an axis along the polarisation, as counted from the fluorite structure. This quantity wasn't checked against measurements in HfO2 or ZrO2."], "members": [{"member": "Hf0.5Zr0.5O2", "r²SCAN+rVV10": -1.91, "r²SCAN": -1.88, "PBEsol": -1.84, "LDA": -1.95}, {"member": "HfO2", "r²SCAN+rVV10": -2.32, "r²SCAN": -2.39, "PBEsol": -2.33, "LDA": -2.31}, {"member": "ZrO2", "r²SCAN+rVV10": -3.34, "r²SCAN": -2.44, "PBEsol": -2.51, "LDA": -2.74}], "agreement": {"margin": 0.015, "all methods": {"on_each_member's_sign": {"agree": 3, "disagree": 0}, "on_each_pair's_order": {"agree": 3, "disagree": 0}}, "r²SCAN against r²SCAN+rVV10": {"on_each_member's_sign": {"agree": 3, "disagree": 0}, "on_each_pair's_order": {"agree": 3, "disagree": 0}, "mean_difference": 0.287, "mean_absolute_difference_as_percent_of_the_mean_size": 13.2, "mean_absolute_difference_in_changes_between_members_as_percent_of_their_mean_size": 67.8}, "PBEsol against r²SCAN+rVV10": {"on_each_member's_sign": {"agree": 3, "disagree": 0}, "on_each_pair's_order": {"agree": 3, "disagree": 0}, "mean_difference": 0.297, "mean_absolute_difference_as_percent_of_the_mean_size": 12.0, "mean_absolute_difference_in_changes_between_members_as_percent_of_their_mean_size": 58.7}, "LDA against r²SCAN+rVV10": {"on_each_member's_sign": {"agree": 3, "disagree": 0}, "on_each_pair's_order": {"agree": 3, "disagree": 0}, "mean_difference": 0.19, "mean_absolute_difference_as_percent_of_the_mean_size": 8.6, "mean_absolute_difference_in_changes_between_members_as_percent_of_their_mean_size": 44.8}}}, {"quantity": "the polar phase's d33 with its plane clamped, in pm/V", "methods_and_checks": ["DFT, for one domain at 0 K, from structures that the learned potential PET-MAD proposed. Each functional has its own relaxations. Signs are for an axis along the polarisation, as counted from the fluorite structure. This quantity wasn't checked against measurements in HfO2 or ZrO2."], "members": [{"member": "Hf0.5Zr0.5O2", "r²SCAN+rVV10": -5.58, "r²SCAN": -5.53, "PBEsol": -5.64, "LDA": -5.79}, {"member": "HfO2", "r²SCAN+rVV10": -7.04, "r²SCAN": -7.6, "PBEsol": -7.58, "LDA": -7.03}, {"member": "ZrO2", "note": "Its own record lists a doubt. The polar phase's softest strain has a modulus of 32 GPa in r²SCAN+rVV10, 32 GPa in r²SCAN, 42 GPa in PBEsol and 57 GPa in LDA, so the constants d that involve it are uncertain.", "r²SCAN+rVV10": -16.16, "r²SCAN": -9.65, "PBEsol": -9.1, "LDA": -9.34}], "agreement": {"margin": 0.05, "all methods": {"on_each_member's_sign": {"agree": 3, "disagree": 0}, "on_each_pair's_order": {"agree": 3, "disagree": 0}}, "r²SCAN against r²SCAN+rVV10": {"on_each_member's_sign": {"agree": 3, "disagree": 0}, "on_each_pair's_order": {"agree": 3, "disagree": 0}, "mean_difference": 2.0, "mean_absolute_difference_as_percent_of_the_mean_size": 24.7, "mean_absolute_difference_in_changes_between_members_as_percent_of_their_mean_size": 66.8}, "PBEsol against r²SCAN+rVV10": {"on_each_member's_sign": {"agree": 3, "disagree": 0}, "on_each_pair's_order": {"agree": 3, "disagree": 0}, "mean_difference": 2.15, "mean_absolute_difference_as_percent_of_the_mean_size": 26.6, "mean_absolute_difference_in_changes_between_members_as_percent_of_their_mean_size": 71.8}, "LDA against r²SCAN+rVV10": {"on_each_member's_sign": {"agree": 3, "disagree": 0}, "on_each_pair's_order": {"agree": 3, "disagree": 0}, "mean_difference": 2.21, "mean_absolute_difference_as_percent_of_the_mean_size": 24.5, "mean_absolute_difference_in_changes_between_members_as_percent_of_their_mean_size": 66.4}}}, {"quantity": "the tetragonal phase's static permittivity normal to the film, with its fourfold axis in the film's plane", "methods_and_checks": ["DFT, for one domain at 0 K, from structures that the learned potential PET-MAD proposed. Each functional has its own relaxations. Against measurements, the static permittivity of stress-free cells in r²SCAN+rVV10 had errors of −31 to +145% (8 values) in HfO2 and its alloys and −11 to +27% (6 values) in ZrO2 and its alloys."], "members": [{"member": "Hf0.5Zr0.5O2", "note": "In every method the tetragonal cell has distorted with the cell's own period, and only 0 to 44% of the Hf and Zr that could have eight bonds keep them. That can halve its permittivity.", "r²SCAN+rVV10": 38.4, "r²SCAN": 19.4, "PBEsol": 19.6, "LDA": 37.5}, {"member": "ZrO2", "note": "In every method the tetragonal cell has distorted with the cell's own period, and only 29 to 37% of the Hf and Zr that could have eight bonds keep them. That can halve its permittivity.", "r²SCAN+rVV10": 33.3, "LDA": 35.1}], "agreement": {"margin": 0.3, "all methods": {"on_each_member's_sign": {"agree": 2, "disagree": 0}, "on_each_pair's_order": {"agree": 1, "disagree": 0}}, "LDA against r²SCAN+rVV10": {"on_each_member's_sign": {"agree": 2, "disagree": 0}, "on_each_pair's_order": {"agree": 1, "disagree": 0}, "mean_difference": 0.45, "mean_absolute_difference_as_percent_of_the_mean_size": 3.8, "mean_absolute_difference_in_changes_between_members_as_percent_of_their_mean_size": 52.9}}}, {"quantity": "the monoclinic phase's static permittivity normal to the film, with its long axis (when stress-free) in the film's plane and its twofold axis in the film's plane", "methods_and_checks": ["DFT, for one domain at 0 K, from structures that the learned potential PET-MAD proposed. Each functional has its own relaxations. Against measurements, the static permittivity of stress-free cells in r²SCAN+rVV10 had errors of −31 to +145% (8 values) in HfO2 and its alloys and −11 to +27% (6 values) in ZrO2 and its alloys."], "members": [{"member": "Hf0.5Zr0.5O2", "r²SCAN+rVV10": 20.2, "r²SCAN": 20.7, "PBEsol": 21.3, "LDA": 20.2}, {"member": "HfO2", "r²SCAN+rVV10": 19.0, "r²SCAN": 19.4, "PBEsol": 20.1, "LDA": 19.2}, {"member": "ZrO2", "r²SCAN+rVV10": 21.4, "r²SCAN": 21.9, "PBEsol": 22.4, "LDA": 21.2}], "agreement": {"margin": 0.2, "all methods": {"on_each_member's_sign": {"agree": 3, "disagree": 0}, "on_each_pair's_order": {"agree": 3, "disagree": 0}}, "r²SCAN against r²SCAN+rVV10": {"on_each_member's_sign": {"agree": 3, "disagree": 0}, "on_each_pair's_order": {"agree": 3, "disagree": 0}, "mean_difference": 0.467, "mean_absolute_difference_as_percent_of_the_mean_size": 2.3, "mean_absolute_difference_in_changes_between_members_as_percent_of_their_mean_size": 4.2}, "PBEsol against r²SCAN+rVV10": {"on_each_member's_sign": {"agree": 3, "disagree": 0}, "on_each_pair's_order": {"agree": 3, "disagree": 0}, "mean_difference": 1.07, "mean_absolute_difference_as_percent_of_the_mean_size": 5.3, "mean_absolute_difference_in_changes_between_members_as_percent_of_their_mean_size": 4.2}, "LDA against r²SCAN+rVV10": {"on_each_member's_sign": {"agree": 3, "disagree": 0}, "on_each_pair's_order": {"agree": 3, "disagree": 0}, "mean_difference": 0.0, "mean_absolute_difference_as_percent_of_the_mean_size": 0.7, "mean_absolute_difference_in_changes_between_members_as_percent_of_their_mean_size": 16.7}}}]}